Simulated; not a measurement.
{"formula": "MgPt2Cu", "space_group": "P4/mmm", "property": "plasma frequency and Fermi velocity", "method": {"name": "r²SCAN", "program": "The DFT code and BoltzTraP2 26.3.1", "known_error": "In our tests on 28 metals, its plasma frequencies missed the measured ones by 13% in the median and were mostly too high, most of all in the magnets Fe and FeSn, at 1.7 and 2.6 times the measured."}, "notes": ["BoltzTraP2 interpolated the bands from 320 irreducible k-points. The sums over the Fermi surface are at 300 K, without spin–orbit coupling. The plasma frequency is Drude's, unscreened. All electrons are taken to have one mean free path λ, which isn't calculated. Correlations that make electrons heavier are left out."], "structure": {"cell": {"a": 3.963, "c": 3.655}, "sites": [["Mg", "1a", 0, 0, 0], ["Pt", "2e", 0, 0.5, 0.5], ["Cu", "1c", 0.5, 0.5, 0]], "relaxed_in": "r²SCAN", "starting_structure": "a calculated one, made by putting other elements into a structure from the Materials Project or the Crystallography Open Database and relaxing it with the learned potential PET-OMat"}, "values": {"plasma_frequency_eV": 6.42, "rms_fermi_velocity_1e5_m_per_s": 7.52, "resistivity_times_mean_free_path_1e-16_ohm_m2": 9.63, "lowest_plasma_frequency_eV": 6.1, "highest_plasma_frequency_eV": 6.58, "resistivity_times_mean_free_path_along_best_axis_1e-16_ohm_m2": 9.32, "resistivity_times_mean_free_path_along_worst_axis_1e-16_ohm_m2": 10.3}, "ground_state": {"method": "r²SCAN", "program": "dft", "energy_above_hull_meV_per_atom": 0, "magnetic_order": "none"}, "notes_on_the_results": {"notes": ["The plasma frequency is 6.58 eV in the ab plane and 6.10 along c, with a root mean square of 6.42. On their own k-mesh, these sums have 0.40 states per eV and atom at the Fermi level.", "The resistivity times λ is 9.32 × 10⁻¹⁶ Ω m² in the ab plane and 10.3 along c, with a harmonic mean of 9.63."]}, "run_times": {"this_property": ["r²SCAN single point with band energies, 3 runs (4 atoms, 768 k-points): from 12 s (bands at 135 k-points) to 14 s (bands at 320 k-points) on 4 vCPUs (AMD EPYC), summing to 38 s.", "BoltzTraP2, band interpolation and Boltzmann transport, 2 runs (4 atoms, 7 bands): 12 s (320 irreducible k-points) and 13 s (135 irreducible k-points) on 4 vCPUs (Intel Xeon).", "Together these used 4.2 vCPU-minutes."]}}